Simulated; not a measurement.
{"formula": "AcZnSbO5", "space_group": "C2/c", "property": "relaxed structure and formation energy", "method": {"name": "r²SCAN", "program": "dft", "known_error": "On oxides and halides in our tests, it missed measured formation enthalpies by 0.07 eV per atom and volumes by 1% on average."}, "notes": ["A learned potential took the relaxation's first steps, and DFT finished it. No distortion of lower symmetry was looked for, except any that an order of spins or orbitals brings, so the crystal may be unstable against one.", "The values with spin–orbit coupling rest on a further run, with no atom moved. All the others leave it out.", "The hull is built from a list of measured and predicted phases of these elements, in the same method. Most of those were relaxed by a learned potential and then loosely by DFT, which in a few left the potential's cell as it was.", "A label such as O1 counts that element's sites, in the structure's order.", "The formation energy is relative to hcp Zn, fcc Ac, rhombohedral Sb and O₂ molecules.", "Our list of phases has no other structure of this formula, so none was compared.", "Actinium has no stable isotope, so this crystal is radioactive.", "The gap in r²SCAN is typically 20 to 30% too narrow, by our tests."], "structure": {"cell": {"a": 6.713, "b": 9.56, "c": 7.382, "beta": 110.17}, "sites": [["Zn", "4e", 0, 0.3134, 0.25], ["Ac", "4e", 0, 0.6614, 0.25], ["Sb", "4a", 0, 0, 0], ["O", "4e", 0, 0.9296, 0.25], ["O", "8f", 0.0986, 0.1932, 0.0875], ["O", "8f", 0.1959, 0.4445, 0.4344]], "relaxed_in": "r²SCAN", "before_relaxation": {"source": "a calculated one from the Alexandria database", "space_group": "C2/c", "cell": {"a": 6.864, "b": 9.655, "c": 7.525, "beta": 111.73}, "sites": [["Zn", "4e", 0, 0.3123, 0.25], ["Ac", "4e", 0, 0.6641, 0.25], ["Sb", "4a", 0, 0, 0], ["O", "4e", 0, 0.9296, 0.25], ["O", "8f", 0.0975, 0.1955, 0.0858], ["O", "8f", 0.196, 0.4488, 0.4279]]}}, "values": {"formation_energy_eV_per_atom": -2.35, "energy_above_hull_meV_per_atom": 6, "cohesive_energy_eV_per_atom": 5.07, "band_gap_eV": 2.94, "gap_is_direct": true, "least_direct_gap_eV": 2.94, "density_g_per_cm3": 7.38, "volume_Å3_per_atom": 13.9, "magnetic_order": "none", "formation_energy_with_spin_orbit_eV_per_atom": -2.343, "band_gap_with_spin_orbit_eV": 2.93, "least_direct_gap_with_spin_orbit_eV": 2.93, "dimensions_of_bonding": 3, "is_polar": false, "nearest_neighbours_Å": {"Zn–O": 1.94, "Sb–O": 1.96, "Ac–O": 2.56}, "neighbours": {"Zn": "4 O (2 at 1.94 and 2 at 1.98 Å) [ZnO₄ tetrahedron, angles 101 to 121°]", "Ac": "9 O (7 at 2.56 to 2.73 and 2 at 3.21 Å)", "Sb": "6 O (2 at 1.96, 2 at 1.99 and 2 at 2.00 Å) [SbO₆ octahedron, angles 83 to 97°]", "O1": "2 Sb at 1.96 Å (140° apart) and 1 Ac at 2.56 Å", "O2": "1 Zn at 1.94 Å, 1 Sb at 1.99 Å (Zn–O–Sb 127°) and 2 Ac at 2.56 and 2.73 Å", "O3": "1 Zn at 1.98 Å, 1 Sb at 2.00 Å (Zn–O–Sb 136°) and 2 Ac at 2.58 and 3.21 Å"}, "shortest_distances_of_other_pairs_Å": {"Zn–Ac": 3.33, "Zn–Sb": 3.52, "Ac–Sb": 3.58, "Sb–Sb": 3.69}, "lowest_mixture_of_other_formulas": [{"formula": "AcSbO4", "space_group": "P2_1/c", "share_of_atoms": 0.75, "formation_energy_eV_per_atom": -2.596, "structure_is_by_analogy": true}, {"formula": "ZnO", "space_group": "P6_3mc", "share_of_atoms": 0.25, "formation_energy_eV_per_atom": -1.636, "structure_is_from": "the Materials Project"}], "energy_above_that_mixture_meV_per_atom": 6}, "notes_on_the_results": {"notes": ["Through its 4 O, Zn shares edges with 3 Ac, and corners with 2 Ac and 4 Sb. Through its 9 O, Ac shares edges with 3 Zn, 4 Ac and 4 Sb, and corners with 2 Zn and 2 Sb. Through its 6 O, Sb shares edges with 4 Ac, and corners with 4 Zn, 2 Ac and 2 Sb (Sb–O–Sb 140°).", "No moments survive from a start with parallel spins.", "The band gap is direct, at Γ."]}, "run_times": {"relaxation_and_ground_state": ["The learned potential PET-MAD, first guess at the structure, which DFT may not use (16 atoms): 12 s on 4 vCPUs (AMD EPYC).", "r²SCAN single point, 2 runs (16 atoms): 14 s (30 k-points) and 49 s (48 k-points, spin-polarised) on 4 vCPUs (Intel Xeon).", "r²SCAN single point (16 atoms, 180 k-points): 18 s on 16 vCPUs (Intel Xeon).", "r²SCAN relaxation (16 atoms, 48 k-points, 10 steps): 28 s on 16 vCPUs (AMD EPYC).", "r²SCAN single point with band energies (16 atoms, 45 k-points, bands at 108 k-points): 9 s on 16 vCPUs (AMD EPYC).", "r²SCAN single point with band energies (16 atoms, 45 k-points, bands at 30 k-points): 62 s on 4 vCPUs (Intel Xeon).", "r²SCAN+SOC single point with band energies (16 atoms, 30 k-points, bands at 11 k-points): 21 s on 16 vCPUs (AMD EPYC).", "Together these used 29 vCPU-minutes."]}}